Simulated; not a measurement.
{"series": "Rh through sheets with one chalcogen vacancy in the upper face", "what_changes": "the sheet", "about": "These values are gathered from the members' own records, and the series may have further members that aren't given here. A pair of members is compared in the methods that have both. The methods disagree on it if two put it in opposite orders, each by more than any stated margin, and it's otherwise too close to tell if one is within that margin. Signs are counted likewise. A percentage is null where the mean size is within the margin. Agreement between methods doesn't show that they're right.", "quantities": [{"quantity": "the barrier for one neutral atom to pass through, from where it lands on the upper face (0 where it falls into the opening; a low one can hide a deep trap, as it leaves out the energy to get away), in eV", "methods_and_checks": ["Plane-wave PAW DFT in our DFT code, on a neutral, free-standing sheet. r²SCAN+rVV10 (in TaS₂ and NbS₂, rev-vdW-DF2) relaxed the minima and paths, which the learned potential PET-MAD-S 1.6 proposed, and the other functionals are single points at its structures. The barriers are unchecked, as we found no measured one for a metal's passage through a known opening. Against related measurements, mostly on supported sheets or bulk crystals, r²SCAN+rVV10 missed two of our marks. Taking a top under the free atom's energy plus 0.3 eV as passable, it gave 4 of 5 reported outcomes (3 of them inferred with DFT's help), but not the only one that was blocked, Au at bilayer silica. For K on graphene it gave a binding 46% (0.46 eV) stronger, and a height just over 7% lower, than those on graphite, against marks of 25% and 7%. It met our marks on 6 bond lengths in graphene's holes (1.2% off on average; 4 are EXAFS fits of N-doped carbon powders) and on adatoms' sites and magnetism (5 of 6 right, but not Co's site). The search can miss a lower path or minimum. A second one, with other random starts and twice the effort, moved 5 of 58 random cases' barriers by over 0.1 eV: one down by 0.4 eV (53%), and four up by 8 to 14%. Another learned potential led DFT to a barrier over 0.1 eV lower in 2 of 27 (by 4 to 5%), and to such a deeper minimum in 1 of 28 (by 7% of its binding). Cells about twice as large moved 10 barriers by 0.05 eV on average (1.5% of their mean, but 45% of the smallest), and their binding energies by up to 7%, though the cases that depend most on the k-mesh weren't among them. In 4 cases VASP, on the same structures, differed by up to 0.02 eV in the barrier (at most 8%) and up to 0.13 eV in the binding energy (29% of that one)."], "members": [{"member": "monolayer 1H-MoSe₂", "r²SCAN+rVV10": 3.29, "HSE06+rVV10": 3.4, "rev-vdW-DF2": 3.14, "RPBE": 3.21}, {"member": "monolayer 1H-MoS₂", "r²SCAN+rVV10": 4.95, "HSE06+rVV10": 5.01, "rev-vdW-DF2": 4.75, "RPBE": 4.99}, {"member": "monolayer 1H-MoTe₂", "note": "On the way from below the atom meets a trap, out of which it has to climb about 1.0 eV in r²SCAN+rVV10, more than the barrier from that side.", "r²SCAN+rVV10": 2.62, "HSE06+rVV10": 2.78, "rev-vdW-DF2": 2.6, "RPBE": 2.46}, {"member": "monolayer 1H-NbS₂", "note": "A trap lies on the path, out of which the atom has to climb about 1.7 eV in rev-vdW-DF2, more than the barrier from above. On the way from below the atom meets a trap, out of which it has to climb about 1.7 eV in rev-vdW-DF2, more than the barrier from that side.", "rev-vdW-DF2": 1.41, "r²SCAN+rVV10": 1.64, "RPBE": 1.38}, {"member": "monolayer 1H-TaS₂", "rev-vdW-DF2": 2.06, "r²SCAN+rVV10": 2.21, "RPBE": 2.04}, {"member": "monolayer 1H-WS₂", "r²SCAN+rVV10": 5.66, "HSE06+rVV10": 5.93, "rev-vdW-DF2": 5.45, "RPBE": 5.74}, {"member": "monolayer 1T-HfSe₂", "note": "In r²SCAN+rVV10 the opening holds the atom 1.5 eV more tightly than the perfect sheet does, so getting away costs more than passing. The finer k-mesh moved r²SCAN+rVV10's barrier from 1.09 to 0.88 eV, so it probably depends on the cell's size too. On that mesh the guest leaves a band partly filled, which at this coverage costs an energy that a lone atom wouldn't pay.", "r²SCAN+rVV10": 0.88, "HSE06+rVV10": 0.6, "rev-vdW-DF2": 1.01, "RPBE": 1.15}, {"member": "monolayer 1T-HfS₂", "note": "The finer k-mesh moved r²SCAN+rVV10's binding energy from 5.21 to 5.51 eV, so it probably depends on the cell's size too.", "r²SCAN+rVV10": 1.42, "HSE06+rVV10": 1.36, "rev-vdW-DF2": 1.36, "RPBE": 1.63}, {"member": "monolayer 1T-PtSe₂", "note": "On the way from below the atom meets a trap, out of which it has to climb about 2.3 eV in r²SCAN+rVV10, more than the barrier from that side.", "r²SCAN+rVV10": 2.28, "HSE06+rVV10": 2.44, "rev-vdW-DF2": 1.99, "RPBE": 2.1}, {"member": "monolayer 1T-PtS₂", "r²SCAN+rVV10": 2.74, "HSE06+rVV10": 3.12, "rev-vdW-DF2": 2.38, "RPBE": 2.47}, {"member": "monolayer 1T-SnS₂", "note": "A trap lies on the path, out of which the atom has to climb about 1.5 eV in r²SCAN+rVV10, more than the barrier from above. On the way from below the atom meets a trap, out of which it has to climb about 2.3 eV in r²SCAN+rVV10, more than the barrier from that side.", "r²SCAN+rVV10": 1.19, "HSE06+rVV10": 1.0, "rev-vdW-DF2": 1.43, "RPBE": 1.55}, {"member": "monolayer 1T-TiS₂", "note": "A trap lies on the path, out of which the atom has to climb about 1.0 eV in r²SCAN+rVV10, more than the barrier from above.", "r²SCAN+rVV10": 0.77, "HSE06+rVV10": 0.71, "rev-vdW-DF2": 0.72, "RPBE": 1.02}, {"member": "monolayer 1T-ZrS₂", "r²SCAN+rVV10": 1.08, "HSE06+rVV10": 0.98, "rev-vdW-DF2": 1.01, "RPBE": 1.21}, {"member": "monolayer GaS", "note": "A trap lies on the path, out of which the atom has to climb about 4.0 eV in r²SCAN+rVV10, more than the barrier from above. On the way from below the atom meets a trap, out of which it has to climb about 2.4 eV in r²SCAN+rVV10, more than the barrier from that side. In r²SCAN+rVV10 the opening holds the atom 4.1 eV more tightly than the perfect sheet does, so getting away costs more than passing.", "r²SCAN+rVV10": 2.49, "HSE06+rVV10": 2.31, "rev-vdW-DF2": 2.1, "RPBE": 2.17}, {"member": "monolayer GaSe", "note": "On the way from below the atom meets a trap, out of which it has to climb about 0.5 eV in r²SCAN+rVV10, more than the barrier from that side. In r²SCAN+rVV10 the opening holds the atom 4.0 eV more tightly than the perfect sheet does, so getting away costs more than passing.", "r²SCAN+rVV10": 2.41, "HSE06+rVV10": 2.08, "rev-vdW-DF2": 2.1, "RPBE": 1.99}, {"member": "monolayer InSe", "note": "From below the atom can stop at a height of -3.4 Å, but a way that never rises more than 0.1 eV above that leads on to a minimum that is 0.50 eV lower, in r²SCAN+rVV10 on the coarser k-mesh. So that minimum is taken as the landing. A trap lies on the path, out of which the atom has to climb about 1.5 eV in r²SCAN+rVV10, more than the barrier from above. On the way from below the atom meets a trap, out of which it has to climb about 0.9 eV in r²SCAN+rVV10, more than the barrier from that side.", "r²SCAN+rVV10": 1.06, "HSE06+rVV10": 0.98, "rev-vdW-DF2": 0.75, "RPBE": 0.86}], "agreement": {"margin": 0.1, "all methods": {"on_each_member's_sign": {"agree": 16, "disagree": 0}, "on_each_pair's_order": {"agree": 103, "disagree": 8, "too_close_to_tell": 9}}, "rev-vdW-DF2 against r²SCAN+rVV10": {"on_each_member's_sign": {"agree": 16, "disagree": 0}, "on_each_pair's_order": {"agree": 108, "disagree": 2, "too_close_to_tell": 10}, "mean_difference": -0.152, "mean_absolute_difference_as_percent_of_the_mean_size": 8.6, "mean_absolute_difference_in_changes_between_members_as_percent_of_their_mean_size": 13.1}, "RPBE against r²SCAN+rVV10": {"on_each_member's_sign": {"agree": 16, "disagree": 0}, "on_each_pair's_order": {"agree": 107, "disagree": 5, "too_close_to_tell": 8}, "mean_difference": -0.045, "mean_absolute_difference_as_percent_of_the_mean_size": 9.3, "mean_absolute_difference_in_changes_between_members_as_percent_of_their_mean_size": 18.3}, "HSE06+rVV10 against r²SCAN+rVV10": {"on_each_member's_sign": {"agree": 14, "disagree": 0}, "on_each_pair's_order": {"agree": 84, "disagree": 3, "too_close_to_tell": 4}, "mean_difference": -0.01, "mean_absolute_difference_as_percent_of_the_mean_size": 7.4, "mean_absolute_difference_in_changes_between_members_as_percent_of_their_mean_size": 14.8}}}, {"quantity": "the atom's binding energy in the deepest minimum that was found at the opening with the sheet's atoms in their places, from the free atom (positive where it binds), in eV", "methods_and_checks": ["Plane-wave PAW DFT in our DFT code, on a neutral, free-standing sheet. r²SCAN+rVV10 (in TaS₂ and NbS₂, rev-vdW-DF2) relaxed the minima and paths, which the learned potential PET-MAD-S 1.6 proposed, and the other functionals are single points at its structures. The barriers are unchecked, as we found no measured one for a metal's passage through a known opening. Against related measurements, mostly on supported sheets or bulk crystals, r²SCAN+rVV10 missed two of our marks. Taking a top under the free atom's energy plus 0.3 eV as passable, it gave 4 of 5 reported outcomes (3 of them inferred with DFT's help), but not the only one that was blocked, Au at bilayer silica. For K on graphene it gave a binding 46% (0.46 eV) stronger, and a height just over 7% lower, than those on graphite, against marks of 25% and 7%. It met our marks on 6 bond lengths in graphene's holes (1.2% off on average; 4 are EXAFS fits of N-doped carbon powders) and on adatoms' sites and magnetism (5 of 6 right, but not Co's site). The search can miss a lower path or minimum. A second one, with other random starts and twice the effort, moved 5 of 58 random cases' barriers by over 0.1 eV: one down by 0.4 eV (53%), and four up by 8 to 14%. Another learned potential led DFT to a barrier over 0.1 eV lower in 2 of 27 (by 4 to 5%), and to such a deeper minimum in 1 of 28 (by 7% of its binding). Cells about twice as large moved 10 barriers by 0.05 eV on average (1.5% of their mean, but 45% of the smallest), and their binding energies by up to 7%, though the cases that depend most on the k-mesh weren't among them. In 4 cases VASP, on the same structures, differed by up to 0.02 eV in the barrier (at most 8%) and up to 0.13 eV in the binding energy (29% of that one)."], "members": [{"member": "monolayer 1H-MoSe₂", "r²SCAN+rVV10": 4.82, "HSE06+rVV10": 4.61, "rev-vdW-DF2": 5.06, "RPBE": 3.97}, {"member": "monolayer 1H-MoS₂", "r²SCAN+rVV10": 4.72, "HSE06+rVV10": 4.53, "rev-vdW-DF2": 4.97, "RPBE": 3.88}, {"member": "monolayer 1H-MoTe₂", "r²SCAN+rVV10": 5.32, "HSE06+rVV10": 4.98, "rev-vdW-DF2": 5.63, "RPBE": 4.48}, {"member": "monolayer 1H-NbS₂", "rev-vdW-DF2": 5.41, "r²SCAN+rVV10": 5.08, "RPBE": 4.24}, {"member": "monolayer 1H-TaS₂", "rev-vdW-DF2": 5.52, "r²SCAN+rVV10": 5.19, "RPBE": 4.34}, {"member": "monolayer 1H-WS₂", "r²SCAN+rVV10": 4.77, "HSE06+rVV10": 4.58, "rev-vdW-DF2": 5.01, "RPBE": 3.91}, {"member": "monolayer 1T-HfSe₂", "note": "The finer k-mesh moved r²SCAN+rVV10's barrier from 1.09 to 0.88 eV, so it probably depends on the cell's size too. On that mesh the guest leaves a band partly filled, which at this coverage costs an energy that a lone atom wouldn't pay.", "r²SCAN+rVV10": 5.62, "HSE06+rVV10": 5.01, "rev-vdW-DF2": 5.94, "RPBE": 4.86}, {"member": "monolayer 1T-HfS₂", "note": "The finer k-mesh moved r²SCAN+rVV10's binding energy from 5.21 to 5.51 eV, so it probably depends on the cell's size too.", "r²SCAN+rVV10": 5.51, "HSE06+rVV10": 5.15, "rev-vdW-DF2": 5.63, "RPBE": 4.61}, {"member": "monolayer 1T-PtSe₂", "note": "In r²SCAN+rVV10 a minimum with an atom of the sheet out of its place lies 0.1 eV deeper.", "r²SCAN+rVV10": 5.01, "HSE06+rVV10": 4.7, "rev-vdW-DF2": 4.97, "RPBE": 3.9}, {"member": "monolayer 1T-PtS₂", "r²SCAN+rVV10": 4.82, "HSE06+rVV10": 4.56, "rev-vdW-DF2": 4.77, "RPBE": 3.69}, {"member": "monolayer 1T-SnS₂", "r²SCAN+rVV10": 6.08, "HSE06+rVV10": 5.74, "rev-vdW-DF2": 6.29, "RPBE": 5.16}, {"member": "monolayer 1T-TiS₂", "r²SCAN+rVV10": 4.89, "HSE06+rVV10": 4.2, "rev-vdW-DF2": 5.35, "RPBE": 4.27}, {"member": "monolayer 1T-ZrS₂", "r²SCAN+rVV10": 5.65, "HSE06+rVV10": 5.4, "rev-vdW-DF2": 5.91, "RPBE": 4.86}, {"member": "monolayer GaS", "r²SCAN+rVV10": 6.5, "HSE06+rVV10": 6.21, "rev-vdW-DF2": 6.49, "RPBE": 5.41}, {"member": "monolayer GaSe", "r²SCAN+rVV10": 6.71, "HSE06+rVV10": 6.4, "rev-vdW-DF2": 6.68, "RPBE": 5.62}, {"member": "monolayer InSe", "r²SCAN+rVV10": 6.2, "HSE06+rVV10": 5.93, "rev-vdW-DF2": 6.26, "RPBE": 5.22}], "agreement": {"margin": 0.1, "all methods": {"on_each_member's_sign": {"agree": 16, "disagree": 0}, "on_each_pair's_order": {"agree": 97, "disagree": 6, "too_close_to_tell": 17}}, "rev-vdW-DF2 against r²SCAN+rVV10": {"on_each_member's_sign": {"agree": 16, "disagree": 0}, "on_each_pair's_order": {"agree": 103, "disagree": 1, "too_close_to_tell": 16}, "mean_difference": 0.187, "mean_absolute_difference_as_percent_of_the_mean_size": 3.8, "mean_absolute_difference_in_changes_between_members_as_percent_of_their_mean_size": 24.8}, "RPBE against r²SCAN+rVV10": {"on_each_member's_sign": {"agree": 16, "disagree": 0}, "on_each_pair's_order": {"agree": 102, "disagree": 1, "too_close_to_tell": 17}, "mean_difference": -0.904, "mean_absolute_difference_as_percent_of_the_mean_size": 16.7, "mean_absolute_difference_in_changes_between_members_as_percent_of_their_mean_size": 21.8}, "HSE06+rVV10 against r²SCAN+rVV10": {"on_each_member's_sign": {"agree": 14, "disagree": 0}, "on_each_pair's_order": {"agree": 77, "disagree": 3, "too_close_to_tell": 11}, "mean_difference": -0.33, "mean_absolute_difference_as_percent_of_the_mean_size": 6.0, "mean_absolute_difference_in_changes_between_members_as_percent_of_their_mean_size": 19.0}}}]}